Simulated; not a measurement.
{"formula": "CaSc2Cu4Si4", "space_group": "Immm", "property": "relaxed structure and formation energy", "method": {"name": "r²SCAN", "program": "dft", "known_error": "On alloys and other crystals with few anions or none in our tests, it missed measured formation enthalpies by 0.05 eV per atom and volumes by 1.5% on average. Its competing phases and elements may have used one too. Put on one zero, their energies agreed within 0.13 meV per atom in nine of ten, but about one magnetic run in fifty ended in another state."}, "notes": ["A learned potential took the relaxation's first steps, and DFT finished it. No distortion of lower symmetry was looked for, except any that an order of spins or orbitals brings, so the crystal may be unstable against one.", "The hull is built from a list of measured and predicted phases of these elements, in the same method. Most of those were relaxed by a learned potential and then loosely by DFT, which in a few left the potential's cell as it was.", "In our tests the cohesive energies of 22 transition metals missed by 0.4 eV per atom on average, and a compound carries its elements' errors in proportion.", "The states at the Fermi level are averaged over about 0.1 eV.", "A label such as Si1 counts that element's sites, in the structure's order.", "The formation energy is relative to fcc Ca, hcp Sc (ferromagnetic in r²SCAN, unlike the real metal; the moments lower that metal by about 40 meV per Sc atom), fcc Cu and diamond Si.", "Our list of phases has no other structure of this formula, so none was compared."], "values": {"formation_energy_eV_per_atom": -0.575, "energy_above_hull_meV_per_atom": 6, "cohesive_energy_eV_per_atom": 4.61, "band_gap_eV": 0.0, "states_at_fermi_level_per_eV_per_atom": 0.28, "unenhanced_sommerfeld_coefficient_mJ_per_K2_per_mol_of_atoms": 0.67, "density_g_per_cm3": 4.8, "volume_Å3_per_atom": 15.62, "magnetic_order": "none", "dimensions_of_bonding": 3, "is_polar": false, "nearest_neighbours_Å": {"Si–Si": 2.32, "Cu–Si": 2.44, "Sc–Si": 2.81, "Ca–Si": 2.91}, "neighbours": {"Ca": "6 Si (4 at 2.91 and 2 at 2.94 Å) and 8 Cu at 3.27 Å", "Sc": "6 Si (2 at 2.81 and 4 at 2.83 Å), 6 Cu (4 at 2.89 and 2 at 2.95 Å) and 1 Sc at 3.33 Å", "Cu": "4 Si (3 at 2.44 and 1 at 2.45 Å), 3 Cu (1 at 2.54 and 2 at 2.94 Å), 3 Sc (2 at 2.89 and 1 at 2.95 Å) and 2 Ca at 3.27 Å", "Si1": "1 Si at 2.32 Å, 2 Cu at 2.44 Å, 4 Sc at 2.83 Å and 2 Ca at 2.91 Å", "Si2": "6 Cu (4 at 2.44 and 2 at 2.45 Å), 2 Sc at 2.81 Å and 1 Ca at 2.94 Å"}, "shortest_distances_of_other_pairs_Å": {"Ca–Sc": 3.69, "Ca–Ca": 3.95}, "lowest_mixture_of_other_formulas": [{"formula": "Sc3Cu4Si4", "space_group": "Immm", "share_of_atoms": 0.647, "formation_energy_eV_per_atom": -0.652, "structure_is_from": "the Materials Project"}, {"formula": "Ca2CuSi3", "space_group": "Fmmm", "share_of_atoms": 0.193, "formation_energy_eV_per_atom": -0.568, "structure_is_by_analogy": true}, {"formula": "CaCu4Si", "space_group": "Cmmm", "share_of_atoms": 0.128, "formation_energy_eV_per_atom": -0.246, "structure_is_from": "our own calculations"}, {"formula": "CaScCu2Si2", "space_group": "P-3m1", "share_of_atoms": 0.032, "formation_energy_eV_per_atom": -0.574, "structure_is_from": "Alexandria"}], "energy_above_that_mixture_meV_per_atom": 6}, "structure": {"cell": {"a": 3.954, "b": 6.58, "c": 13.208}, "sites": [["Ca", "2a", 0, 0, 0], ["Sc", "4j", 0.5, 0, 0.374], ["Cu", "8l", 0, 0.3069, 0.3274], ["Si", "4h", 0, 0.1765, 0.5], ["Si", "4i", 0, 0, 0.2225]], "relaxed_in": "r²SCAN", "before_relaxation": {"source": "a calculated one, made by putting other elements into a structure from the Materials Project or the Crystallography Open Database and relaxing it with the learned potential PET-OMat", "space_group": "Immm", "cell": {"a": 3.969, "b": 6.651, "c": 13.146}, "sites": [["Ca", "2a", 0, 0, 0], ["Sc", "4j", 0.5, 0, 0.3752], ["Cu", "8l", 0, 0.307, 0.3269], ["Si", "4h", 0, 0.1762, 0.5], ["Si", "4i", 0, 0, 0.2237]]}}, "notes_on_the_results": {"notes": ["No lower state came from starting with parallel or opposed spins."]}, "run_times": {"relaxation_and_ground_state": ["The learned potential PET-MAD, first guess at the structure, which DFT may not use (11 atoms): 11 s on 4 vCPUs (AMD EPYC).", "r²SCAN single point, 8 runs (11 atoms): from 8 s (48 k-points, spin-polarised) to 32 s (192 k-points, spin-polarised, light settings) on 4 vCPUs (AMD EPYC), summing to 2.4 min.", "r²SCAN single point, 4 runs (22 atoms, spin-polarised, light settings): from 16 s (96 k-points) to 23 s (144 k-points) on 16 vCPUs (AMD EPYC), summing to 78 s.", "r²SCAN relaxation (11 atoms, 240 k-points, 5 steps): 10 s on 16 vCPUs (AMD EPYC).", "r²SCAN single point with band energies (11 atoms, 240 k-points, bands at 210 k-points): 14 s on 16 vCPUs (AMD EPYC).", "Together these used 38 vCPU-minutes."]}}